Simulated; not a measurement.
{"material": "amorphous Ta₆₉Ga₂₆Bi₅ oxide", "nominal_atomic_percent": {"Bi": 1.57, "Ga": 8.15, "O": 68.65, "Ta": 21.63}, "how_its_cells_were_made": "The learned potential PET-MAD-S 1.6 cooled 6 melts of about 102 atoms (starting temperature 3800 to 4500 K) at 84 to 99 K/ps, with its pressure corrected to DFT's, to 45% of their starting temperature, and then to 300 K in a few ps. VASP, in r²SCAN+rVV10 without spin, then relaxed each glass's atoms and volume at 0 K. Springs kept the hot anions from pairing. So fast a quench leaves more disorder than a real glass has, and the composition may really crystallise or unmix.", "cell": "Number 1 of 6. One cell's values scatter about the glass's.", "atoms_in_the_cell": {"Bi": 2, "Ga": 8, "O": 70, "Ta": 22}, "structure": {"method": "A learned potential's quench, last relaxed in r²SCAN+rVV10 by our DFT code.", "cubic_cell_side_angstrom": 11.29, "positions_angstrom": {"Bi": [[5.84, 1.25, 7.18], [2.27, 6.69, 5.81]], "Ga": [[8.42, 3.51, 5.81], [3.73, 3.76, 0.75], [5.97, 3.45, 10.38], [5.39, 4.27, 4.82], [0.36, 0.11, 11.24], [6.24, 5.46, 7.23], [4.21, 6.0, 9.69], [9.62, 9.51, 9.92]], "O": [[8.91, 10.86, 3.66], [7.94, 6.08, 7.72], [3.58, 1.43, 8.57], [9.71, 3.93, 7.04], [2.52, 4.6, 1.74], [1.15, 10.4, 7.9], [2.4, 11.1, 9.9], [5.92, 9.64, 3.68], [11.19, 4.16, 2.48], [9.02, 3.06, 9.46], [9.19, 11.24, 9.49], [4.51, 0.67, 2.7], [10.76, 11.05, 5.61], [10.8, 1.39, 2.97], [5.72, 5.99, 5.41], [4.8, 6.97, 11.19], [9.92, 5.81, 9.5], [0.31, 1.26, 9.79], [3.22, 8.61, 8.28], [8.69, 1.21, 7.2], [0.61, 3.22, 5.19], [4.91, 10.86, 0.17], [6.41, 3.69, 3.49], [10.55, 6.83, 2.75], [0.1, 9.75, 10.46], [4.71, 7.23, 3.02], [4.31, 4.28, 10.33], [8.69, 2.64, 2.14], [2.23, 7.27, 1.87], [5.54, 3.5, 1.1], [0.49, 4.06, 9.1], [9.98, 0.1, 0.76], [7.22, 0.3, 1.72], [0.63, 7.7, 9.12], [0.43, 5.95, 0.35], [8.33, 8.96, 11.08], [1.42, 5.96, 4.07], [7.61, 4.06, 11.18], [6.55, 4.26, 8.75], [2.13, 2.97, 7.22], [1.04, 8.42, 5.91], [2.43, 5.94, 9.63], [3.57, 4.15, 4.99], [9.36, 8.41, 8.48], [3.65, 9.7, 2.15], [6.64, 3.74, 6.21], [6.86, 0.41, 5.5], [9.25, 4.54, 4.38], [5.1, 10.54, 7.49], [0.81, 5.63, 6.93], [1.53, 0.13, 1.32], [4.43, 1.78, 5.7], [5.75, 1.69, 10.01], [6.08, 8.73, 9.25], [7.59, 7.54, 3.91], [2.13, 0.64, 6.31], [5.89, 8.77, 1.19], [4.36, 8.42, 5.72], [11.28, 1.79, 7.52], [2.3, 1.75, 3.7], [7.4, 6.41, 10.43], [8.67, 9.65, 6.23], [4.93, 6.52, 8.07], [3.28, 2.02, 0.32], [6.67, 8.12, 6.55], [9.09, 2.08, 4.82], [2.79, 8.68, 11.02], [9.55, 6.99, 5.56], [1.94, 10.37, 4.15], [8.03, 5.58, 2.22]], "Ta": [[0.31, 3.87, 7.23], [5.75, 7.87, 4.43], [8.68, 0.09, 5.52], [4.99, 8.71, 7.55], [9.1, 6.38, 3.73], [3.81, 7.99, 1.31], [9.07, 0.72, 2.19], [6.72, 8.08, 10.85], [4.09, 0.87, 10.44], [1.81, 9.11, 9.51], [0.6, 5.89, 9.82], [7.3, 3.92, 1.87], [8.57, 7.87, 6.92], [2.76, 2.48, 5.41], [9.76, 1.53, 8.74], [5.65, 10.61, 2.04], [8.3, 4.96, 9.48], [2.64, 0.12, 2.77], [10.61, 3.01, 3.82], [1.08, 5.71, 2.25], [1.73, 0.99, 8.27], [1.06, 10.28, 5.86]]}}, "density": {"method": "The volume that VASP's r²SCAN+rVV10 gave after the learned potential's quench.", "known_error": "It was 4% from the measured density (root mean square) in 45 oxide glasses and dense films.", "g_per_cm3": 7.01}, "thermal_conductivity": {"method": "Calculated by the harmonic theory of Allen and Feldman, in r²SCAN+rVV10 without spin, by our plane-wave PAW DFT code. That relaxed the cell's atoms again at its volume, to 0.003 eV/Å, and found its force constants by perturbation theory, at 500 eV and Γ. They were interpolated to 4×4×4 wavevectors, with the long-ranged forces of the Born charges. A mode's diffusivity sums its couplings to the others by the heat flux, and we gave that sum's delta function a Gaussian's standard deviation of 1 meV, which is four spacings of the lower half of the modes. The modes have Bose–Einstein statistics, and the structure is frozen at every temperature. Anharmonicity, the long free paths of sound waves, any electrons' heat and a film's interfaces are left out.", "known_error": "It usually reads low, and it failed its check on films. For about 55 bulk oxide glasses at room temperature, it gave a median 0.8 of the measured value, and 0.65 to 1.1 for eight in ten. About a quarter of those were measured as diffusivities, which we multiplied by our own heat capacities. For 19 oxide and nitride films the median was 0.8 too, but that range was 0.5 to 1.6, and it predicted the changes between one laboratory's films no better than assuming none. In–Zn and In–Ga–Zn oxides read 0.45 to 0.75, and no oxide of Hf or Zr could be checked. Other temperatures are nearly unchecked, and the cold values can be much lower still, as Si₃N₄'s was at 100 K.", "at_300_k_w_per_m_k": 0.634, "along_x_y_and_z_at_300_k_w_per_m_k": [0.628, 0.609, 0.666], "by_temperature_w_per_m_k": {"100 K": 0.349, "150 K": 0.46, "200 K": 0.536, "250 K": 0.592, "300 K": 0.634, "400 K": 0.69, "500 K": 0.724, "600 K": 0.745}}, "dielectric_response": {"method": "Perturbation theory in r²SCAN+rVV10 by our DFT code, on a shifted 2×2×2 mesh, with the ions' part from the harmonic modes at Γ. One soft mode can dominate that part in a cell.", "known_error": "These weren't themselves checked against measurements. In 356 oxide cells both constants were a median 2% above those of a method in VASP, whose static constant erred by about 25% against measured oxides. That one was 1.6 to 1.8 times too high for five of nine films with much La or Zr, and only 0.4 to 0.6 of the four highest measured constants, those of Nb₂O₅, SrTa₂O₆, LaLuO₃ and a bismuth borate.", "electronic_dielectric_constant": 4.03, "static_dielectric_constant": 15.5, "mean_born_charges_e": {"Bi": 4.44, "Ga": 3.22, "O": -2.39, "Ta": 6.03}}, "run_times": ["r²SCAN+rVV10 relaxation, perturbation theory with a field and Allen–Feldman sums in our DFT code (102 atoms): 634 s on 16 vCPUs (AMD EPYC)."]}